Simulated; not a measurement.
{"formula": "Pd8Bi4Se", "space_group": "Pmm2", "property": "orbital make-up of the electronic states", "method": {"name": "r²SCAN, with Löwdin's projections of the states", "program": "our DFT code", "known_error": "In our tests on 61 crystals, our DFT code and VASP agreed within 0.05 eV on a centre and 1 point on a share nine times in ten, but another choice of orbitals often changes a share by 10 to 60% of itself, and typically moves a centre by 0.1 eV, or by 0.3 for an early metal's d and 0.7 for a metal's p."}, "notes": ["Our DFT code projects the states on free atoms' orbitals, made orthogonal by Löwdin's method, and our own script averages over energy, so counts and shares are approximate.", "A shell's centre is the mean energy of the middle 80% of its filled states, over all its element's atoms, and its marks are the means around their 10% and 90% points. Its count includes its share of the bonds, so a formally empty shell has one too.", "Energies are from the Fermi level, and states are counted down to −12 eV, or −17 for Bi 6s, Bi 6p and Se 4p. A shell may have gaps between its marks, so its centre is a mean and needn't be a level. Weight in a distant band can pull a mark far out, and the centre too.", "Densities of states are of both spins, and are converged to about 5%, except beside narrow peaks and in dips. Those at the Fermi level are averaged over about 0.1 eV, so beside a steep edge they take in its tail.", "The rest of the states lies in shells that aren't named, such as most elements' outer s, or in no orbital, as between the atoms. Most metals' empty p shells aren't projected on, so their neighbours' counts and shares take in part of that weight.", "These states are calculated without spin–orbit coupling, which would split Bi 6p and Se 4p."], "structure": {"cell": {"a": 3.957, "b": 4.23, "c": 15.066}, "sites": [["Pd", "1a", 0, 0, 0], ["Pd", "1a", 0, 0, 0.2901], ["Pd", "1b", 0, 0.5, 0.1274], ["Pd", "1b", 0, 0.5, 0.7294], ["Pd", "1c", 0.5, 0, 0.4356], ["Pd", "1c", 0.5, 0, 0.7308], ["Pd", "1d", 0.5, 0.5, 0.2794], ["Pd", "1d", 0.5, 0.5, 0.5754], ["Bi", "1a", 0, 0, 0.5985], ["Bi", "1b", 0, 0.5, 0.4121], ["Bi", "1c", 0.5, 0, 0.1559], ["Bi", "1d", 0.5, 0.5, 0.9712], ["Se", "1a", 0, 0, 0.8331]], "relaxed_in": "r²SCAN", "starting_structure": "a calculated one from the Alexandria database"}, "values": {"filled_shells": {"Pd 4d": {"electrons_per_atom": 9.4, "centre_eV": -2.7, "lower_mark_eV": -4.5, "upper_mark_eV": -1.2}, "Bi 6s": {"electrons_per_atom": 1.8, "centre_eV": -11.03, "lower_mark_eV": -12.4, "upper_mark_eV": -3.5}, "Bi 6p": {"electrons_per_atom": 3.0, "centre_eV": -3.73, "lower_mark_eV": -5.8, "upper_mark_eV": -0.6}, "Se 4p": {"electrons_per_atom": 4.4, "centre_eV": -4.1, "lower_mark_eV": -6.0, "upper_mark_eV": -0.5}}, "states_at_the_fermi_level_per_eV_per_atom": 0.64, "mean_states_per_eV_per_atom_in_ranges_from_the_fermi_level": {"−1.5 to 0 eV": 0.84, "−0.3 to 0 eV": 0.66, "0 to 0.3 eV": 0.48, "0 to 1.5 eV": 0.39}, "shares_at_the_fermi_level_percent": {"Pd 4d": 46, "Bi 6p": 27, "Se 4p": 14, "Bi 6s": 4, "the rest": 9}, "states_at_the_fermi_level_per_eV_per_atom_of_its_element": {"Pd 4d": 0.48, "Bi 6s": 0.079, "Bi 6p": 0.56, "Se 4p": 1.12}}, "ground_state": {"method": "r²SCAN", "program": "our DFT code", "energy_above_hull_meV_per_atom": 95, "magnetic_order": "none"}, "notes_on_the_results": {"notes": ["Within 1.5 eV of the Fermi level the density of states, per eV and atom and averaged over about 0.1 eV, is highest (1.81) at −1.45 eV. Within 1.5 eV of the Fermi level it is lowest (0.25) at +1.40 eV."]}, "run_times": {"this_property": ["Our DFT code, r²SCAN single point with density of states (13 atoms, 243 k-points, 1,360-point k-mesh for the density of states): 90 s on 16 vCPUs (Intel Xeon)."]}}